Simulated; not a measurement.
{"formula": "TiRu3Be8", "space_group": "P3m1", "property": "Mössbauer parameters", "of": {"nucleus": "99Ru"}, "method": {"name": "r²SCAN", "program": "dft", "known_error": "In our tests its isomer shifts missed 11 measured ones by 0.06 mm/s on average, of a range of 1.9."}, "notes": ["The parameters are for atoms at rest. Velocities are for the γ ray of 89.4 keV. The coupling is eQVzz, for the excited level's tabulated quadrupole moment Q of +231 mb (Stone, IAEA, INDC(NDS)-0833, 2021). A site's number counts its element's sites in the structure's order.", "The isomer shift is against Ru metal, from the density at the nucleus by a straight line that is fitted to the measured shifts of 11 sites. Four of those are complex ions, which we calculated in salts of our own choice. We haven't compared this nucleus's calculated couplings with measured ones."], "values": {"sites": {"Ru1": {"isomer_shift_mm_per_s": -0.14, "quadrupole_coupling_mm_per_s": -0.1, "Vzz_1e21_V_per_m2": -1.31, "asymmetry": 0, "Vzz_axis": "along c (towards a neighbouring Ti)"}, "Ru2": {"isomer_shift_mm_per_s": -0.21, "quadrupole_coupling_mm_per_s": -0.41, "Vzz_1e21_V_per_m2": -5.27, "asymmetry": 0, "Vzz_axis": "along c (towards a neighbouring Ru)"}, "Ru3": {"isomer_shift_mm_per_s": -0.13, "quadrupole_coupling_mm_per_s": 0.0, "Vzz_1e21_V_per_m2": -0.051, "asymmetry": 0, "Vzz_axis": "along c (towards a neighbouring Ru)"}}, "mean_isomer_shift_mm_per_s": -0.16}, "structure": {"cell": {"a": 4.34, "c": 7.11}, "sites": [["Ti", "1a", 0, 0, 0], ["Ru", "1a", 0, 0, 0.363], ["Ru", "1b", "1/3", "2/3", 0.4972], ["Ru", "1b", "1/3", "2/3", 0.8778], ["Be", "1c", "2/3", "1/3", 0.4335], ["Be", "1c", "2/3", "1/3", 0.931], ["Be", "3d", 0.4961, 0.5039, 0.1924], ["Be", "3d", 0.8347, 0.1653, 0.6775]], "relaxed_in": "r²SCAN", "starting_structure": "a calculated one from the Alexandria database"}, "ground_state": {"method": "r²SCAN", "program": "dft", "energy_above_hull_meV_per_atom": 43, "magnetic_order": "none"}, "notes_on_the_results": {"notes": ["By Löwdin's projections, Ru1's d orbitals hold 7.14 electrons, and dxy + dx²−y² − (dxz + dyz)/2 − dz² is −0.13, with z along the axis of Vzz; Ru2's d orbitals hold 7.14 electrons, and dxy + dx²−y² − (dxz + dyz)/2 − dz² is −0.12, with z along the axis of Vzz; Ru3's d orbitals hold 7.18 electrons, and dxy + dx²−y² − (dxz + dyz)/2 − dz² is +0.09, with z along the axis of Vzz. These counts move charge from anions to cations, so they compare only between sites with like neighbours, and to about 0.03 electron. A positive imbalance makes Vzz more positive, but uneven p orbitals, which aren't counted, often outweigh it."]}, "run_times": {"this_property": ["r²SCAN single point with electric field gradients (12 atoms, 1,944 k-points): 16 s on 16 vCPUs (Intel Xeon).", "r²SCAN single point with electric field gradients (12 atoms, 972 k-points): 36 s on 4 vCPUs (Intel Xeon).", "r²SCAN single point (12 atoms, 972 k-points): 41 s on 4 vCPUs (Intel Xeon).", "Together these used 9.4 vCPU-minutes."]}}